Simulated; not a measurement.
{"formula": "RbNa2YI6", "space_group": "C2", "property": "relaxed structure and formation energy", "method": {"name": "r²SCAN+rVV10", "program": "our DFT code"}, "notes": ["The values with spin–orbit coupling rest on a further run, with no atom moved. All the others leave it out. In our tests on six compounds, our DFT code and VASP differed by 0.01 eV per atom on average in the coupling's effect on the formation energy.", "The hull is built from a list of measured and predicted phases of these elements, in the same method. Most of those were relaxed by a learned potential and then loosely by DFT, which in a few left the potential's cell as it was.", "In our tests the cohesive energies of 22 transition metals missed by 0.4 eV per atom on average, and a compound carries its elements' errors in proportion.", "A label such as Na1 counts that element's sites, in the structure's order.", "The formation energy is relative to bcc Rb, bcc Na, hcp Y (ferromagnetic in r²SCAN+rVV10, unlike the real metal; the moments lower that metal by about 40 meV per Y atom) and solid I₂.", "Our list of phases has no other structure of this formula, so none was compared.", "The gap of a halide in r²SCAN+rVV10 is typically 25 to 35% too narrow, by our tests.", "With spin–orbit coupling a gap in r²SCAN+rVV10 is usually too narrow, so it needn't be nearer the real one than the gap without."], "values": {"formation_energy_eV_per_atom": -1.549, "energy_above_hull_meV_per_atom": 43, "cohesive_energy_eV_per_atom": 3.16, "band_gap_eV": 3.57, "gap_is_direct": false, "least_direct_gap_eV": 3.71, "density_g_per_cm3": 4.0, "volume_Å3_per_atom": 40.75, "magnetic_order": "none", "formation_energy_with_spin_orbit_eV_per_atom": -1.533, "band_gap_with_spin_orbit_eV": 3.31, "least_direct_gap_with_spin_orbit_eV": 3.49, "dimensions_of_bonding": 3, "is_polar": true, "nearest_neighbours_Å": {"Y–I": 3.03, "Na–I": 3.15, "Rb–I": 3.49}, "neighbours": {"Rb": "6 I (2 at 3.49, 2 at 3.54 and 2 at 3.57 Å) [RbI₆ octahedron, angles 80 to 98°]", "Na1 and Na2": "6 I at 3.15 to 3.30 Å [NaI₆ octahedron, angles 79 to 105°]", "Y": "6 I (2 at 3.03, 2 at 3.04 and 2 at 3.08 Å) [YI₆ octahedron, angles 86 to 98°]", "I1, I2 and I3": "1 Y at 3.03 to 3.08 Å, 2 Na at 3.15 to 3.30 Å and 1 Rb at 3.49 to 3.57 Å"}, "lowest_mixture_of_other_formulas": [{"formula": "Rb2NaYI6", "space_group": "P2_1/c", "share_of_atoms": 0.5, "formation_energy_eV_per_atom": -1.652, "structure_is_from": "Alexandria"}, {"formula": "NaI", "space_group": "Fm-3m", "share_of_atoms": 0.3, "formation_energy_eV_per_atom": -1.472, "structure_is_from": "the Materials Project"}, {"formula": "YI3", "space_group": "R-3", "share_of_atoms": 0.2, "formation_energy_eV_per_atom": -1.624, "structure_is_from": "the Materials Project"}], "energy_above_that_mixture_meV_per_atom": 43}, "structure": {"cell": {"a": 8.084, "b": 14.149, "c": 7.622, "beta": 110.82}, "sites": [["Rb", "2a", 0, 0, 0], ["Na", "2a", 0, 0.3366, 0], ["Na", "2b", 0, 0.8466, 0.5], ["Y", "2a", 0, 0.6651, 0], ["I", "4c", 0.2104, 0.5065, 0.2604], ["I", "4c", 0.2251, 0.6836, 0.7571], ["I", "4c", 0.2512, 0.8082, 0.2583]], "relaxed_in": "r²SCAN+rVV10", "before_relaxation": {"source": "a calculated one, made by putting other elements into a structure from the Materials Project or the Crystallography Open Database and relaxing it with the learned potential PET-OMat", "space_group": "C2", "cell": {"a": 8.404, "b": 14.454, "c": 8.072, "beta": 110.06}, "sites": [["Rb", "2a", 0, 0, 0], ["Na", "2a", 0, 0.3381, 0], ["Na", "2b", 0, 0.8315, 0.5], ["Y", "2a", 0, 0.6635, 0], ["I", "4c", 0.2043, 0.5077, 0.2405], ["I", "4c", 0.2264, 0.6852, 0.7752], ["I", "4c", 0.2333, 0.8056, 0.2477]]}}, "notes_on_the_results": {"notes": ["DFT reaches this structure both by itself and after a learned potential has taken the relaxation's first steps. No distortion of lower symmetry was looked for, except any that an order of spins or orbitals brings, so the crystal may be unstable against one.", "Through its 6 I, Na1 shares edges with 2 Na and 3 Y, and corners with 2 Na (Na–I–Na 163°). Through its 6 I, Na2 shares edges with 2 Na and 2 Y, and corners with 2 Na (Na–I–Na 163°) and 2 Y. Through its 6 I, Y shares edges with 5 Na, and corners with 2 Na. That count leaves out Rb.", "No moments survive from a start with parallel spins.", "The band gap is indirect, from Γ to the zone-boundary point k = (0, 1, 0). The least direct gap lies at the zone-boundary point k = (0, 1, 0). Here k is in the reciprocal axes of the conventional cell."], "on_the_method": {"known_error": "On compounds with a large volume per atom in our tests, it missed measured formation enthalpies by 0.06 eV per atom and volumes by 1.7% on average. Its competing phases and elements may have used any of our builds. Put on one zero, their energies agreed within 0.13 meV per atom in nine of ten, but about one magnetic run in fifty ended in another state."}}, "run_times": {"relaxation_and_ground_state": ["The learned potential PET-MAD, first guess at the structure, which DFT may not use (10 atoms): 10 s on 4 vCPUs (AMD EPYC).", "Our DFT code, r²SCAN+rVV10 single point, 3 runs (10 atoms): from 17 s (20 k-points) to 35 s (3×3×3 k-mesh, spin-polarised) on 4 vCPUs (Intel Xeon), summing to 86 s.", "Our DFT code, r²SCAN+rVV10 relaxation, 3 runs (10 atoms): from 11 s (20 k-points, 5 steps) to 27 s (3×3×3 k-mesh, 6 steps) on 16 vCPUs (Intel Xeon), summing to 56 s.", "Our DFT code, r²SCAN+rVV10 relaxation (10 atoms, 20 k-points, 2 steps): 15 s on 4 vCPUs (Intel Xeon).", "Our DFT code, r²SCAN+rVV10 single point with band energies, 2 runs (10 atoms, 3×3×3 k-mesh): 11 s (bands at 52 k-points) and 17 s (bands at 81 k-points) on 16 vCPUs (Intel Xeon).", "Our DFT code, r²SCAN+rVV10+SOC single point with band energies, 2 runs (10 atoms, 20 k-points): 17 s (bands at 10 k-points) and 34 s (with a search for the band edges over many further k-points) on 16 vCPUs (Intel Xeon).", "Together these used 43 vCPU-minutes."]}}